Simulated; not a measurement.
{"formula": "Ni5IrGa6", "space_group": "C2/m", "property": "Mössbauer parameters", "of": {"nucleus": "193Ir"}, "method": {"name": "r²SCAN", "program": "dft", "known_error": "These runs use's own PAW data, which differ from the ground state's."}, "notes": ["Spin–orbit coupling is left out, which can move the gradients at and beside Ir. In our tests it moved some heavy elements' by next to nothing, and Bi's in Bi₂Se₃ by over half."], "values": {"sites": {"Ir": {"isomer_shift_mm_per_s": -0.59, "quadrupole_splitting_mm_per_s": 0.17, "Vzz_1e21_V_per_m2": 1.09, "asymmetry": 0.34, "Vzz_axis": "at 59° to its shortest bond (to Ga)"}}}, "structure": {"cell": {"a": 13.025, "b": 5.679, "c": 4.171, "beta": 106.62}, "sites": [["Ni", "2a", 0, 0, 0], ["Ni", "4i", 0.1678, 0, 0.6451], ["Ni", "4i", 0.3385, 0, 0.3565], ["Ir", "2b", 0, 0.5, 0], ["Ga", "4h", 0, 0.237, 0.5], ["Ga", "8j", 0.1715, 0.244, 0.1573]], "relaxed_in": "r²SCAN", "starting_structure": "a calculated one from the Alexandria database"}, "ground_state": {"method": "r²SCAN", "program": "dft", "energy_above_hull_meV_per_atom": 62, "magnetic_order": "none"}, "notes_on_the_results": {"notes": ["The parameters are for atoms at rest. Velocities are for the γ ray of 73 keV. The splitting has the sign of eQVzz, for the ground level's tabulated quadrupole moment Q of +751 mb (Stone, IAEA, INDC(NDS)-0833, 2021).", "At Ir, a coarser mesh of k-points changes the quadrupole splitting by 0.02 mm/s.", "By Löwdin's projections in the DFT code, Ir's d orbitals hold 8.18 electrons, and dxy + dx²−y² − (dxz + dyz)/2 − dz² is 0.00, with z along the axis of Vzz. These counts move charge from anions to cations, so they compare only between sites with like neighbours, and to about 0.03 electron. A positive imbalance makes Vzz more positive, but uneven p orbitals, which aren't counted, often outweigh it.", "The isomer shift is against Ir metal, from the density at the nucleus by a straight line that is fitted to the measured shifts of 7 sites. So few sites make the known error itself unsure, and five of them are complex ions, which we calculated in salts of our own choice."]}, "run_times": {"this_property": ["r²SCAN single point with electric field gradients (12 atoms, 1,248 k-points): 29 s on 16 vCPUs (Intel Xeon).", "r²SCAN single point with electric field gradients on a coarser k-mesh as a check (12 atoms, 576 k-points): 36 s on 4 vCPUs (Intel Xeon).", "r²SCAN single point (12 atoms, 576 k-points): 56 s on 16 vCPUs (Intel Xeon).", "Together these used 25 vCPU-minutes."]}}